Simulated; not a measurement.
{"formula": "YZr2Co3", "space_group": "P4/mmm", "property": "magnetic moments under pressure", "method": {"name": "r²SCAN, from cells of slightly less and more volume with the shape and atoms relaxed, at 0 K", "program": "dft", "known_error": "In our tests of r²SCAN on three strongly magnetic metals, the net moment's fall with pressure was within 12% of the measured one in two of them, but three times too small in YFe₂, and in 29 crystals whose d ln m/d ln V was 1 or more, another meta-GGA found no magnetic order in half, and typically differed by a factor of two in the rest."}, "notes": ["The remaining notes are on the crystal's structure and ground state.", "r²SCAN can give a metal moments that are too large, or that the real one lacks, and can choose the wrong order."], "structure": {"cell": {"a": 3.254, "c": 9.873}, "sites": [["Y", "1a", 0, 0, 0], ["Zr", "2g", 0, 0, 0.3372], ["Co", "1d", 0.5, 0.5, 0.5], ["Co", "2h", 0.5, 0.5, 0.192]], "relaxed_in": "r²SCAN", "starting_structure": "a calculated one from the Alexandria database"}, "values": {"log_moment_slope_with_log_volume": 1.46, "hydrostatic_bulk_modulus_GPa": 114}, "ground_state": {"method": "r²SCAN", "program": "dft", "energy_above_hull_meV_per_atom": 0, "magnetic_order": "ferromagnetic"}, "notes_on_the_results": {"notes": ["With 2% less and more volume (steps of 0.02 in ln V), and the shape and atoms relaxed, in the same magnetic order, the pressure changes by +2.37 and −2.18 GPa, which is a bulk modulus of 114 GPa. Each 1% of volume changes a by 0.34% and c by 0.32%.", "The integral of the spin density's size, which is 1.03 μB per atom, changes by −2.91% when squeezed and by +2.93% when stretched, so d ln m/d ln V is 1.46. The net moment changes by +0.004 and −0.006 μB per formula unit."]}, "run_times": {"this_property": ["r²SCAN relaxation in a fixed cell, 5 runs (6 atoms, 864 k-points, spin-polarised): from 8 s to 14 s (both of those: 2 steps) on 16 vCPUs, summing to 53 s."]}}